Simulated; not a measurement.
{"step": "CH3OH* → CH2OH* + H*", "covered_by": "CH2CHCH2*, 3 in the cell, or 2.9 a nm²", "face": "Ru(0001)", "about": "Part of a network of reactions for the thermal atomic layer deposition of Ru on itself. The slab was cut from the crystal at rev-vdW-DF2's lattice (a = 2.711, c = 4.276 Å), and is 6.4 Å thick, with its lowest 50% of atoms held. In rev-vdW-DF2's tests of this slab with Cl, CO and an adatom, a finer k-mesh than the energies' moved an energy of adsorption by up to 0.01 eV (0.5%), a wider cell (where the site was the same) by 0.01 eV (0.6%), and more held layers by 0.07 eV (3.3%), where the percentages are of those energies' mean size.", "method": "Plane-wave PAW DFT in our DFT code. rev-vdW-DF2 made the structures and vibrations, from starts that learned potentials proposed, and r²SCAN+rVV10, optB88-vdW and RPBE are single points on those structures. optB88-vdW is close kin to rev-vdW-DF2, so their agreement shows little. RPBE has no dispersion, so it binds large fragments too weakly, to the slab and to each other. A star marks what is adsorbed. Energies are electronic, with no zero-point energy unless they say so. PET-MAD ran with D3 dispersion. The slab is Ru64, with its lowest 32 atoms held, in a cell of 1.02 nm² by 25 Å, with a dipole correction. Its k-mesh is 2×2 shifted for structures and 3×3 shifted for energies, which are extrapolated from a Gaussian smearing of 0.2 eV. Each energy had a search for lower electronic states. rev-vdW-DF2's also tested for a magnet, and the other methods have spin only where it found one. In a bond or a structure the slab's atoms are marked (s) and the layer's (l), and z is from the slab's highest atom under the layer alone. Atoms count as bonded within 1.22 times the sum of their covalent radii plus 0.1 Å, and hollows of different stacking aren't told apart. Wavenumbers are with the slab held still, so by the reduced mass the stretch of a bond to one of its atoms is too low, by up to about half where that atom is much the lighter. The layer is held still too, so the stretch of a heavy atom's bond to one of its light atoms can be several times too low. The layer's copies are spectators, and whatever the equation names is added to them. Every structure has that same count, which stay whole on the slab but are arranged anew, and its energy is taken against the layer alone, as its own search arranged it, which needn't be the lowest way. What is added can squeeze the spectators into the rest of a small cell, which can cost more than on a wide face at this coverage. Only a metal atom that is added, bare or in a complex, may bond to spectators, and not if one of its ligands is their like. Any other bond to one counts as another species, and so as another step. Whether such a layer would form, or last at a process's temperature, isn't tested here. Each reactant and product is at its lowest found, in a cell of its own with the whole layer.", "the_layer_alone_in_rev-vdW-DF2": {"copies_by_their_bonds": {"C to 1 Ru (×3)": 2, "C to 1 Ru; C to 2 Ru (×2)": 1}}, "search": "The learned potential PET-MAD began 18 scans and 40 guesses with the bonds half made, tried tops in 112 further arrangements of the spectators, and refined the lowest. DFT tried 3 of its lowest paths, and a lower one may exist. Moves between sites, of the spectators too, are taken to be faster than the step.", "known_errors": ["Against 15 barriers of small molecules on Ru, Rh, Ir and NiAl, derived from measurements (three are those of functionals that match molecular beams, one of them RPBE), the mean absolute error was 0.41 eV (46% of the mean size) in rev-vdW-DF2, 0.50 (55%) in r²SCAN+rVV10, 0.35 (39%) in optB88-vdW and 0.16 (18%) in RPBE. On average rev-vdW-DF2 put the 7 from the gas 0.56 eV (77%) too low, the 5 splittings on the surface 0.29 eV (31%) too low and the 3 recombinations 0.28 eV (22%) too high. In rev-vdW-DF2, 29 differences between them of over 0.2 eV (0.87 on average) were 58% off, and 86% had the right sign. So rev-vdW-DF2 missed our pass mark (0.2 eV and 25%, with differences under 50% off and 85% right in sign). RPBE met it. Trends between faces are barely tested. No measured case had a halogen, a precursor or a large ligand, or was on Mo or a silicide.", "That check is of clean faces. Among spectators only two values were checked, water's binding among O on Ru and CO's barrier to burning among O on Rh (with 0.44 of a layer, against the measured 0.5), and the mean absolute error was 0.18 eV (20% of the mean size) in rev-vdW-DF2, 0.33 (37%) in r²SCAN+rVV10, 0.18 (21%) in optB88-vdW and 0.27 (30%) in RPBE. These are too few for a pass.", "A lower arrangement may exist. A fragment that is no step's reactant has seldom had such a start.", "Of 161 random states and tops on covered faces, a search twice as long from another seed found one lower by over 0.1 eV for 29 (18%), by 1.12 eV at most, and only a higher one for 25. It found one for 1 of the 2 that had none.", "In 14 random cases with no spin in the narrower cells, VASP's r²SCAN+rVV10 gave the saddles' heights over their two ends within 0.008 eV of this program's on average (1.0% of their mean size), and 0.04 eV at worst."], "outcome": "The top is a saddle that was converged on DFT's forces, with a negative curvature along its mode. DFT relaxations from its two sides gave the structures before and after it. Those could stop at 0.05 eV/Å, so either may be a shelf and no true minimum.", "top_above_the_reactants_eV": {"covered": {"rev-vdW-DF2": 0.8, "r²SCAN+rVV10": 0.72, "optB88-vdW": 0.95, "RPBE": 1.35, "range": "0.63 eV, 66% of their mean size (0.23 eV without RPBE)"}, "clean": {"rev-vdW-DF2": 0.66, "r²SCAN+rVV10": 0.64, "optB88-vdW": 0.77, "RPBE": 0.88}}, "top_above_the_free_molecule_eV": {"covered": {"rev-vdW-DF2": 0.24, "r²SCAN+rVV10": 0.09, "optB88-vdW": 0.32, "RPBE": 1.36, "range": "1.27 eV, 253% of their mean size (0.23 eV without RPBE)", "signs": "agree"}, "clean": {"rev-vdW-DF2": -0.1, "r²SCAN+rVV10": -0.27, "optB88-vdW": -0.01, "RPBE": 0.76}}, "top_above_the_products_eV": {"covered": {"rev-vdW-DF2": 1.07, "r²SCAN+rVV10": 1.2, "optB88-vdW": 0.99, "RPBE": 0.85, "range": "0.35 eV, 34% of their mean size (0.21 eV without RPBE)"}, "clean": {"rev-vdW-DF2": 0.91, "r²SCAN+rVV10": 0.99, "optB88-vdW": 0.87, "RPBE": 0.81}}, "reaction_energy_eV": {"covered": {"rev-vdW-DF2": -0.27, "r²SCAN+rVV10": -0.48, "optB88-vdW": -0.03, "RPBE": 0.51, "range": "0.99 eV, 307% of their mean size (0.45 eV without RPBE)", "signs": "differ, but only by RPBE's"}, "clean": {"rev-vdW-DF2": -0.25, "r²SCAN+rVV10": -0.35, "optB88-vdW": -0.1, "RPBE": 0.07}}, "rise_of_the_top_from_the_clean_face_eV": {"rev-vdW-DF2": 0.35, "r²SCAN+rVV10": 0.36, "optB88-vdW": 0.33, "RPBE": 0.61, "range": "0.28 eV, 68% of their mean size (0.03 eV without RPBE)", "signs": "agree"}, "rates": {"about": "By transition-state theory, at kT/h over the highest in free energy of the top and the two sides, with no tunnelling, diffusion or count of equivalent paths. Where two fragments meet, a constant is per site, and is to be multiplied by both coverages. The adsorbate's atoms vibrate harmonically on a rigid slab, with imaginary modes and those under 50 cm⁻¹ raised to that, which understates the entropy of what is loosely bound. They leave out the layer's own vibrations and the entropy of its arrangements.", "°C": [200, 300, 400], "forward": {"rev-vdW-DF2_zero_point_change_to_the_top_eV": -0.14, "rev-vdW-DF2_prefactor_over_the_top_at_300_°C_per_s": "6.2e+10", "log10_rate_constant_per_s": {"rev-vdW-DF2": [3.7, 5.0, 5.8], "r²SCAN+rVV10": [4.6, 5.7, 6.4], "optB88-vdW": [2.1, 3.7, 4.7], "RPBE": [-2.1, 0.1, 1.7], "range": [6.7, 5.6, 4.7], "range_without_RPBE": [2.5, 2.0, 1.7]}}, "backward": {"rev-vdW-DF2_zero_point_change_to_the_top_eV": 0.01, "rev-vdW-DF2_prefactor_over_the_top_at_300_°C_per_s": "2.0e+13", "log10_rate_constant_per_s": {"rev-vdW-DF2": [1.8, 3.8, 5.3], "r²SCAN+rVV10": [0.3, 2.7, 4.3], "optB88-vdW": [2.7, 4.6, 5.9], "RPBE": [4.2, 5.8, 7.0], "range": [3.9, 3.1, 2.7], "range_without_RPBE": [2.4, 1.9, 1.6]}}, "from_the_gas": {"about": "Of an ideal gas that is trapped at every collision, and then either leaves or takes this step, on 15 sites a nm². It assumes a free way to where the path begins, which may be a ready hole in the layer, so the real chance may be orders of magnitude lower.", "collisions_per_site_and_s_at_10_Pa": [14000.0, 13000.0, 12000.0], "log10_chance_per_collision_if_the_way_in_is_free": {"rev-vdW-DF2": [-5.7, -5.4, -5.1], "r²SCAN+rVV10": [-4.0, -4.0, -3.9], "optB88-vdW": [-6.5, -6.0, -5.6], "RPBE": [-17.6, -15.2, -13.5], "range": [13.6, 11.2, 9.6], "range_without_RPBE": [2.5, 2.0, 1.7]}}}, "in_rev-vdW-DF2": {"apart": {"CH3OH*": "no bond to the slab", "CH2OH*": "C to 2 Ru; O to 1 Ru", "H*": "H to 3 Ru"}, "along_the_path": {"before": {"eV_against_the_top_on_the_structures_mesh": -0.73, "parting_C1–H2_Å": 1.11, "bonded": "no bond to the slab"}, "top": {"eV_against_the_top_on_the_structures_mesh": 0.0, "parting_C1–H2_Å": 1.48, "bonded": "C to 1 Ru; H to 1 Ru; O to 1 Ru"}, "after": {"eV_against_the_top_on_the_structures_mesh": -0.91, "parting_C1–H2_Å": 2.69, "bonded": "C to 2 Ru; H to 3 Ru; O to 1 Ru"}}, "at_the_top": {"bonds_to_the_slab_Å": {"C1–Ru(s)": [2.32], "H2–Ru(s)": [1.7], "O5–Ru(s)": [2.34]}, "own_bonds_Å": {"C1–H3": 1.09, "C1–H4": 1.1, "C1–O5": 1.44, "O5–H6": 1.0}, "bader_charge_e": -0.2, "bader_charges_e": {"C1": 0.29, "H2": -0.03, "H3": 0.05, "H4": 0.03, "O5": -1.05, "H6": 0.52}, "work_function_eV": {"the_layer_alone": 3.92, "with_it": 3.8}, "wavenumbers_cm-1": "965i 117 156 179 241 375 500 546 727 919 1052 1161 1288 1389 1734 2923 3055 3202", "to_the_nearest_spectators_Å": ["H3–H(l) 1.73", "O5–H(l) 2.40", "O5–H(l) 2.58"], "structure_Å": "C1 0.00 0.00 2.22; H2 0.65 -1.01 1.36; H3 0.12 1.08 2.35; H4 0.46 -0.51 3.08; O5 -1.42 -0.24 2.19; H6 -1.56 -1.21 2.03; Ru(s) 0.74 0.04 0.02; Ru(s) -1.93 0.06 -0.08; H(l) 1.32 2.30 2.60; H(l) -3.77 -0.11 2.62; H(l) -2.26 2.17 2.55"}}, "notes": ["CH3OH* is bound differently on the clean face (O to 1 Ru), so the two faces' values are of unlike states."], "doubts": ["The barrier to getting through the layer from the gas has no estimate here, and may be what limits this step."], "run_times": ["a search for a fragment's layers with the learned potential PET-MAD (136 atoms): 3,846 s on 16 vCPUs (AMD EPYC).", "anneals by molecular dynamics, and relaxations with a learned potential, and not DFT (88 atoms): 125 s on one shared H100.", "relaxations with a learned potential, and not DFT (88 atoms): 2 s on one shared H100.", "rev-vdW-DF2 relaxation of a slab in our DFT code, 4 runs (88 atoms): 64 to 194 s each on 16 vCPUs (AMD EPYC).", "rev-vdW-DF2 single point on a slab in our DFT code, with a search for lower electronic states, 3 runs (88 to 94 atoms): 24 to 644 s each on 16 vCPUs (AMD EPYC, Intel Xeon).", "a search for a fragment's poses with the learned potential PET-MAD (70 atoms): 134 s on 16 vCPUs (AMD EPYC).", "a search for a step's saddles with the learned potential PET-MAD, 2 runs (70 to 94 atoms): 579 to 1,444 s each on 16 vCPUs (AMD EPYC).", "a search for a fragment's poses among spectators with the learned potential PET-MAD (94 atoms): 321 s on 16 vCPUs (AMD EPYC).", "rev-vdW-DF2 search for a saddle and its ends in our DFT code, with the learned potential PET-MAD choosing the steps (94 atoms): 792 s on 16 vCPUs (AMD EPYC).", "r²SCAN+rVV10 single point on a slab in our DFT code, with a search for lower electronic states, 2 runs (88 to 94 atoms): 158 to 273 s each on 16 vCPUs (AMD EPYC, Intel Xeon).", "optB88-vdW single point on a slab in our DFT code, with a search for lower electronic states, 2 runs (88 to 94 atoms): 54 to 127 s each on 16 vCPUs (AMD EPYC, Intel Xeon).", "RPBE single point on a slab in our DFT code, with a search for lower electronic states, 2 runs (88 to 94 atoms): 42 to 55 s each on 16 vCPUs (AMD EPYC).", "rev-vdW-DF2 force constants of an adsorbate by finite differences in our DFT code (94 atoms): 927 s on 16 vCPUs (Intel Xeon)."]}